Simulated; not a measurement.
{"formula": "IrPt7", "space_group": "Fm-3m", "property": "relaxed structure and formation energy", "method": {"name": "r²SCAN", "program": "dft", "known_error": "On alloys and other crystals with few anions or none in our tests, it missed measured formation enthalpies by 0.05 eV per atom and volumes by 1.5% on average. Its competing phases and elements may have used any of our builds. Put on one zero, their energies agreed within 0.13 meV per atom in nine of ten, but about one magnetic run in fifty ended in another state."}, "notes": ["A learned potential took the relaxation's first steps, and DFT finished it. No distortion of lower symmetry was looked for, except any that an order of spins or orbitals brings, so the crystal may be unstable against one.", "The values with spin–orbit coupling rest on a further run, with no atom moved. All the others leave it out.", "The hull is built from a list of measured and predicted phases of these elements, in the same method. Most of those were relaxed by a learned potential and then loosely by DFT, which in a few left the potential's cell as it was.", "In our tests the cohesive energies of 22 transition metals missed by 0.4 eV per atom on average, and a compound carries its elements' errors in proportion.", "The states at the Fermi level are averaged over about 0.1 eV.", "A label such as Pt1 counts that element's sites, in the structure's order.", "The formation energy is relative to fcc Ir and fcc Pt.", "Our list of phases has no other structure of this formula, so none was compared."], "caution": "Some of these results are doubtful; see the notes after them.", "structure": {"cell": {"a": 7.854}, "sites": [["Ir", "4a", 0, 0, 0], ["Pt", "4b", 0.5, 0.5, 0.5], ["Pt", "24d", 0, 0.25, 0.25]], "relaxed_in": "r²SCAN", "before_relaxation": {"source": "a calculated one from the Alexandria database", "space_group": "Fm-3m", "cell": {"a": 7.923}, "sites": [["Ir", "4a", 0, 0, 0], ["Pt", "4b", 0.5, 0.5, 0.5], ["Pt", "24d", 0, 0.25, 0.25]]}}, "values": {"formation_energy_eV_per_atom": 0.045, "energy_above_hull_meV_per_atom": 45, "cohesive_energy_eV_per_atom": 5.82, "band_gap_eV": 0.0, "states_at_fermi_level_per_eV_per_atom": 1.8, "unenhanced_sommerfeld_coefficient_mJ_per_K2_per_mol_of_atoms": 4.24, "density_g_per_cm3": 21.35, "volume_Å3_per_atom": 15.14, "magnetic_order": "none", "list_of_orders": [{"order": "parallel spins (0.2 μB on Ir and 0.2 μB on Pt)", "energy_meV_per_magnetic_atom": -1.8}, {"order": "no moments", "energy_meV_per_magnetic_atom": 0}], "formation_energy_with_spin_orbit_eV_per_atom": 0.045, "band_gap_with_spin_orbit_eV": 0.0, "states_at_fermi_level_with_spin_orbit_per_eV_per_atom": 1.58, "dimensions_of_bonding": 3, "is_polar": false, "nearest_neighbours_Å": {"Ir–Pt": 2.78, "Pt–Pt": 2.78}, "neighbours": {"Ir": "12 Pt at 2.78 Å [cuboctahedron]", "Pt1": "12 Pt at 2.78 Å [cuboctahedron]", "Pt2": "2 Ir at 2.78 Å and 10 Pt at 2.78 Å [cuboctahedron]"}, "lowest_mixture_of_other_formulas": [{"formula": "Pt", "share_of_atoms": 0.875}, {"formula": "Ir", "share_of_atoms": 0.125}], "energy_above_that_mixture_meV_per_atom": 45}, "notes_on_the_results": {"notes": ["This is the lowest state found from 14 collinear starts. The list's distances and energies, per Ir or Pt atom, are from rougher runs with fewer k-points, on the structure relaxed from parallel spins. With the two compared states relaxed and with the full k-points, the lowest of them loses its moments.", "Spin–orbit coupling's change in the states at the Fermi level is so large that it may come from a sharp peak in the density of states, and is then unreliable."]}, "run_times": {"relaxation_and_ground_state": ["The learned potential PET-MAD, first guess at the structure, which DFT may not use (8 atoms): 16 s on 4 vCPUs (AMD EPYC).", "r²SCAN single point, 27 runs: from 4 s (8 atoms, 7×7×7 k-mesh, light settings) to 3.4 min (16 atoms, 216 k-points, spin-polarised, light settings) on 4 vCPUs, summing to 16 min.", "r²SCAN relaxation, 2 runs (8 atoms, 7×7×7 k-mesh, spin-polarised, 5 steps): 11 to 33 s each on 4 vCPUs (Intel Xeon).", "r²SCAN single point with band energies (8 atoms, 7×7×7 k-mesh, bands at 72 k-points): 16 s on 4 vCPUs (Intel Xeon Platinum 8124M).", "r²SCAN single point with density of states (8 atoms, 6×6×6 k-mesh, 12×12×12 k-mesh for the density of states): 8 s on 4 vCPUs (Intel Xeon 6975P-C).", "r²SCAN+SOC single point with density of states (8 atoms, 6×6×6 k-mesh, 12×12×12 k-mesh for the density of states): 19 s on 4 vCPUs (Intel Xeon 6975P-C).", "Together these used 70 vCPU-minutes."]}}